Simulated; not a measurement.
{"formula": "Ba2(BO3)Br", "space_group": "P-3m1", "property": "point defect", "of": {"defect": "Br vacancy"}, "method": {"name": "r²SCAN supercell at one k-point, searched from several starting structures in PBEsol, corrected for its size, and set against HSE06's band edges", "program": "VASP 6.6.1, with our DFT code for the band edges and the permittivity, and pydefect 0.10.1 for the correction", "known_error": "Seven anion vacancies' levels were 0.6 eV from measured ones on average; formation energies were 0.5 eV off for Schottky and Frenkel pairs, nearly all in halides, and a like calculation of neutral oxygen vacancies was 0.8 eV off."}, "notes": ["Charges from +1 to −3 were calculated, in a supercell of 56 atoms whose images lie 11.1 Å apart. There, at one mean-value k-point, away from Γ, VASP relaxed eleven defect structures with PBEsol, and then, with r²SCAN, the best at each charge that the defect held. A relaxation stops, often at its first step in the second functional, once it is predicted to gain under 4 meV more in the first or 8 meV in the second, and that gain is counted. One that runs out of steps may have up to 50 meV left. The size correction (after Kumagai and Oba) uses a static permittivity of 7.5 to 9.5 by axis.", "The remaining notes are on the crystal's structure and ground state.", "The gap in r²SCAN is typically 20 to 30% too narrow, by our tests."], "structure": {"cell": {"a": 5.527, "c": 11.089}, "sites": [["Ba", "2d", "1/3", "2/3", 0.0733], ["Ba", "2d", "1/3", "2/3", 0.7019], ["B", "2c", 0, 0, 0.1322], ["O", "6i", 0.1449, 0.8551, 0.8681], ["Br", "2d", "1/3", "2/3", 0.3874]], "relaxed_in": "r²SCAN", "starting_structure": "a calculated one from the Open Quantum Materials Database"}, "values": {"host_band_gap_eV": 4.89, "stable_charges": [1, 0, -1], "transition_levels": [{"charges": "+1/0", "above_valence_band_eV": 3.13, "below_conduction_band_eV": 1.76}, {"charges": "0/-1", "above_valence_band_eV": 4.36, "below_conduction_band_eV": 0.52}], "formation_energy_with_fermi_level_at_valence_band_top_eV": {"+1": -2.79, "0": 0.34, "-1": 4.7, "-2": 9.96, "-3": 15.3}, "formation_energy_with_fermi_level_in_mid_gap_eV": -0.34, "growth_for_these_energies": {"favours_the_defect": "most", "chemical_potentials_from_elements_at_0_K_eV": {"Br": -3.94}, "in_equilibrium_with": ["solid Ba₅(BO₃)₃Br from the Materials Project", "solid BaB₆ from the Materials Project", "solid BaO from the Materials Project"]}, "opposite_growth": {"chemical_potentials_from_elements_at_0_K_eV": {"Br": -1.08}, "in_equilibrium_with": ["Br₂ gas at 1000 K and 1 bar"], "adds_to_formation_energy_eV": 2.86}, "unpaired_electrons": {"+1": 0, "0": 1, "-1": 0}, "capture_of_a_carrier": {"charge_before": 0, "captures": "hole", "zero_phonon_line_eV": 3.13, "relaxation_energy_eV": 0.71, "mean_phonon_energy_meV": 35, "huang_rhys_factor": 20.0, "classical_barrier_to_nonradiative_capture_eV": 2.08, "emission_peak_if_radiative_eV": 2.42, "emission_width_at_300_K_eV": 0.48}}, "ground_state": {"method": "r²SCAN", "program": "our DFT code", "energy_above_hull_meV_per_atom": 0, "magnetic_order": "none"}, "notes_on_the_results": {"notes": ["Aligned by the mean electrostatic potential, HSE06's valence-band top lies 0.78 eV below r²SCAN's, and its conduction-band bottom 0.21 eV above r²SCAN's, whose gap is 3.89 eV with the supercell's settings. Unless it is said below, a deep level stays put while those edges move, so its depth changes by that edge's shift.", "At a charge of +1, its 5 nearest Ba (at first 3.34 to 3.49 Å away) move about 0.1 Å outwards, its 6 nearest O (at first 3.96 Å away) move about 0.05 Å inwards, and its 3 nearest Br (at first 4.05 Å away) move about 0.1 Å inwards. At a charge of 0, with one unpaired electron and 74% of the atoms' spin on five Ba, its 5 nearest Ba (at first 3.34 to 3.49 Å away) move by under 0.05 Å on average, its 6 nearest O (at first 3.96 Å away) move by under 0.05 Å on average, and its 3 nearest Br (at first 4.05 Å away) move by under 0.05 Å on average. At a charge of −1, its 5 nearest Ba (at first 3.34 to 3.49 Å away) move about 0.1 Å inwards, its 6 nearest O (at first 3.96 Å away) move about 0.05 Å outwards, and its 3 nearest Br (at first 4.05 Å away) move about 0.05 Å outwards.", "At a charge of 0 the defect can capture a hole from the valence-band top, which frees 3.13 eV. The atoms then move, by 3.7 amu^½ Å in mass-weighted distance, and give 0.71 eV to phonons, so the emission peaks at 2.42 eV. Of that relaxation, 0.40 eV is the correction for the cell's size, mostly for the ions' polarisation beyond it. The motion and its forces are only those within the cell. By the forces that set off that motion, the phonons' mean energy is 35 meV, and so the Huang–Rhys factor is 20. That makes the band 0.37 eV wide at half its height in the cold, and 0.48 eV at 300 K. The two states' parabolas cross 2.1 eV up, which is the classical barrier to capture without light. Any error in HSE06's gap passes into these energies. Stiff modes rule the phonons' mean energy, so the Huang–Rhys factor is a lower bound. The hole is taken from its band's edge, though by this method it first traps itself in this crystal, by 0.50 eV, which would lower the zero-phonon line by as much. In our tests in GaN, this method's emission peaks were 0.15 to 0.9 eV too low.", "Br₂ and O₂ are taken as no richer than at 1000 K and 1 bar, and all else is at 0 K. With the Fermi level less than 2.79 eV above the valence-band top, or less than 0.18 eV below the conduction-band bottom, its energy is below zero, so it would form until it had pushed the Fermi level back.", "At a charge of −2 and −3, where it isn't stable, the last carriers may be the band's own, which only so small a cell holds near the defect. The size correction reaches 2.3 eV, so the energy at a charge of −3 is less sure. HSE06 often makes so wide a gap too narrow, by a few tenths of an eV or, in the widest, by over 2 eV, so levels may lie further from one edge or both than is given, and one just inside the true gap may be missed. The edges' error also passes into the formation energies of charged states, and of those with a shallow or localised carrier."]}, "run_times": {"this_property": ["Our DFT code, r²SCAN single point (14 atoms, 36 k-points): 6 s on 4 vCPUs (Intel Xeon).", "Our DFT code, HSE06 single point with band energies (14 atoms, 36 k-points, bands at 1 k-point): 27 s on 16 vCPUs (Intel Xeon).", "Our DFT code, r²SCAN single point with band energies (14 atoms, 81 k-points, bands at 4 k-points): 6 s on 4 vCPUs (Intel Xeon).", "Our DFT code, r²SCAN DFPT Γ-point phonons, permittivity and Born charges with their ground state (14 atoms, 36 k-points, further k-points of its own for the field's response): 22 s on 16 vCPUs (AMD EPYC).", "pydefect, finite-size charge corrections, 14 runs: 2 to 4 s each on 4 vCPUs, summing to 38 s.", "Its runs, timed or not, include those on the perfect crystal, and any on an element, but not those behind its hull of competing phases."]}}